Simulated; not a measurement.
{"formula": "Bi3Se4", "space_group": "R-3m", "property": "dilute substitutional solute", "of": {"solute": "Si"}, "method": {"name": "r²SCAN+rVV10 supercell, relaxed in a fixed cell and corrected for its strain", "program": "dft", "known_error": "In pure non-magnetic metals, plain r²SCAN missed 22 measured heats of solution by 0.13 eV on average and up to 0.5, 32 changes of volume by 0.6 Å³ and up to 3.8, with transition metals' the worst, and 18 bindings with a vacancy by 0.07 eV and up to 0.2, and all three heats at saturation were 0.3 to 0.7 eV too high; no compound was checked."}, "notes": ["One atom of Si took the place of one of Se or Bi in a supercell of 49 atoms that repeats every 11.4 Å, and the atoms were relaxed in the fixed cell. Each of four unlike sites was calculated.", "An element's sites are numbered in the order in which the structure lists them.", "The values leave out spin–orbit coupling."], "structure": {"cell": {"a": 4.325, "c": 37.706}, "sites": [["Bi", "3a", 0, 0, 0], ["Bi", "6c", 0, 0, 0.4281], ["Se", "6c", 0, 0, 0.1313], ["Se", "6c", 0, 0, 0.2905]], "relaxed_in": "r²SCAN+rVV10", "starting_structure": "a calculated one from the Materials Project"}, "values": {"replaces": "Se", "site": ["Se", "6c", 0, 0, 0.2905], "heat_of_solution_from_its_element_eV": 0.14, "chemical_potential_of_the_replaced_atom_for_that_heat_from_its_element_eV": -0.73, "heat_of_solution_at_saturation_eV": 0.33, "change_of_volume_Å3_per_solute_atom": -12.8}, "ground_state": {"method": "r²SCAN+rVV10", "program": "dft", "energy_above_hull_meV_per_atom": 76, "magnetic_order": "none"}, "notes_on_the_results": {"notes": ["Its heat of solution on Se2 is 0.14 eV, counted from Si (space group Fd-3m). By these energies the host lies above a mixture of other phases, and so can't grow in equilibrium. The conditions that those would set stand in for its growth, with a chemical potential, counted from the element at 0 K, of −0.73 eV for Se. The heat would be 0.61 eV on Se1, 0.70 eV on Bi2 and 0.80 eV on Bi1. At saturation the heat on Se2 is 0.33 eV, with chemical potentials, counted from the elements at 0 K, of −0.19 eV for Si and −0.73 eV for Se, in equilibrium with elemental Bi, solid Bi₂Se₃ from the Materials Project and solid BiSiSe₃ (structure by analogy). That heat depends on how stable solid BiSiSe₃ really is, for which only a predicted structure was used. The higher the heat at saturation, the less dissolves. The host lies 76 meV per atom above its competing phases of other formulas, and is taken as level with them for the chemical potentials, which is a convention: setting them by the host and some of those phases could move a heat by many times that much.", "With the Si on Se2, relaxing moves the nearest atoms: 6 Bi by 0.17 Å inwards on average. The Si ends 0.07 Å off the site, and as nearest neighbours has 6 Bi at 2.80 to 3.00 Å. By the cell's stress and the host's bulk modulus, each atom of Si would shrink the crystal by 12.8 Å³, or 44% of a mean atom's volume. For the fixed cell's strain, 0.01 eV has been taken off its energy there. This state has no moments, and no run started with one on the solute.", "On Se1 the Si would change the volume by −14.7 Å³, and has 3 Bi at 2.79 Å and 3 Se at 3.31 Å. On Bi2 it would change the volume by −15.9 Å³, and has 6 Se at 2.52 to 3.20 Å. On Bi1 it would change the volume by −14.1 Å³, and has 6 Se at 2.59 to 3.15 Å.", "No site between the atoms was calculated. Each cell was relaxed again after the Si had been pushed 0.3 Å off its place, so that no symmetry could hold it. That lowered the cell's energy by 0.02 eV for the lone Si on Bi1, and the results above are for that form. A lower form may still have been missed. Zero-point motion and the entropy of vibrations are left out."]}, "run_times": {"this_property": ["Choice of a supercell: 3 s on 16 vCPUs (AMD EPYC).", "r²SCAN+rVV10 single point (7 atoms, 840 k-points): 48 s on 16 vCPUs (AMD EPYC).", "r²SCAN+rVV10 single point, 7 runs: from 34 s (7 atoms, 840 k-points) to 4.3 min (49 atoms, 120 k-points) on 16 vCPUs (AMD EPYC), summing to 18 min.", "r²SCAN+rVV10 relaxation in a fixed cell, 13 runs (49 atoms, 18 k-points): from 48 s (4 steps) to 2.0 min (8 steps) on 16 vCPUs (AMD EPYC), summing to 20 min.", "Together these used 10 vCPU-hours.", "Its runs, timed or not, include those on the perfect crystal, but not any shared ones behind its elements' energies and its competing phases."]}}